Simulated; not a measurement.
{"formula": "Y5ZrZn6", "space_group": "Cmmm", "property": "magnetic moments under pressure", "method": {"name": "r²SCAN, from cells of slightly less and more volume with the shape and atoms relaxed, at 0 K", "program": "dft", "known_error": "In our tests of r²SCAN on three strongly magnetic metals, the net moment's fall with pressure was within 12% of the measured one in two of them, but three times too small in YFe₂, and in 29 crystals whose d ln m/d ln V was 1 or more, another meta-GGA found no magnetic order in half, and typically differed by a factor of two in the rest."}, "notes": ["The remaining notes are on the crystal's structure and ground state.", "r²SCAN can give a metal moments that are too large, or that the real one lacks, and can choose the wrong order."], "structure": {"cell": {"a": 4.975, "b": 14.977, "c": 7.035}, "sites": [["Y", "2a", 0, 0, 0], ["Y", "4i", 0, 0.3303, 0], ["Y", "4j", 0, 0.3346, 0.5], ["Zr", "2d", 0, 0, 0.5], ["Zn", "4l", 0, 0.5, 0.2591], ["Zn", "8n", 0, 0.1605, 0.2596]], "relaxed_in": "r²SCAN", "starting_structure": "a calculated one from the Alexandria database"}, "values": {"log_moment_slope_with_log_volume": 1.61, "hydrostatic_bulk_modulus_GPa": 70.6}, "ground_state": {"method": "r²SCAN", "program": "dft", "energy_above_hull_meV_per_atom": 25, "magnetic_order": "antiferromagnetic"}, "notes_on_the_results": {"notes": ["With 2% less and more volume (steps of 0.02 in ln V), and the shape and atoms relaxed, in the same magnetic order, the pressure changes by +1.47 and −1.36 GPa, which is a bulk modulus of 70.6 GPa. Each 1% of volume changes a by 0.33%, b by 0.33% and c by 0.34%.", "The integral of the spin density's size, which is 0.15 μB per atom, changes by −3.11% when squeezed and by +3.33% when stretched, so d ln m/d ln V is 1.61."]}, "run_times": {"this_property": ["r²SCAN relaxation in a fixed cell, 9 runs (24 atoms, 180 k-points, spin-polarised): from 79 s (3 steps) to 3.8 min (4 steps) on 16 vCPUs, summing to 19 min."]}}